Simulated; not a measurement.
{"formula": "YAg3Cl6", "space_group": "R-3", "property": "orbital make-up of the electronic states", "method": {"name": "r²SCAN+rVV10, with Löwdin's projections of the states", "program": "our DFT code", "known_error": "In our tests on 61 crystals, our DFT code and VASP agreed within 0.05 eV on a centre and 1 point on a share nine times in ten, but another choice of orbitals often changes a share by 10 to 60% of itself, and typically moves a centre by 0.1 eV, or by 0.3 for an early metal's d and 0.7 for a metal's p."}, "notes": ["Our DFT code projects the states on free atoms' orbitals, made orthogonal by Löwdin's method, and our own script averages over energy, so counts and shares are approximate.", "A shell's centre is the mean energy of the middle 80% of its filled states, over all its element's atoms, and its marks are the means around their 10% and 90% points. Its count includes its share of the bonds, so a formally empty shell has one too.", "Energies are from the valence-band top, and states are counted down to −12 eV, or −17 for Y 4d and Cl 3p. A shell may have gaps between its marks, so its centre is a mean and needn't be a level. Weight in a distant band can pull a mark far out, and the centre too.", "The shares of the highest filled and the lowest empty state are means over any states that are degenerate with them. Those within 0.3 eV can differ, since a flatter band nearby can outweigh that state.", "The d shell of Y is wide enough to take in part of the neighbours' states, so its weight in the filled states can be too high.", "The remaining notes are on the crystal's structure and ground state.", "r²SCAN+rVV10 puts Cu's and Ag's filled d levels too high, so such a compound's gap is typically 1 to 2 eV too narrow, and can close."], "caution": "Some of these results are doubtful; see the notes after them.", "structure": {"cell": {"a": 6.8, "c": 18.426}, "sites": [["Ag", "3a", 0, 0, 0], ["Ag", "6c", 0, 0, 0.3062], ["Y", "3b", 0, 0, 0.5], ["Cl", "18f", 0.0116, 0.3619, 0.2508]], "relaxed_in": "r²SCAN+rVV10", "starting_structure": "a calculated one from the Materials Project"}, "values": {"filled_shells": {"Ag 4d": {"electrons_per_atom": 9.9, "centre_eV": -1.57, "lower_mark_eV": -3.4, "upper_mark_eV": -0.3}, "Y 4d": {"electrons_per_atom": 1.6, "centre_eV": null, "lower_mark_eV": null, "upper_mark_eV": -0.8}, "Cl 3p": {"electrons_per_atom": 5.5, "centre_eV": -2.72, "lower_mark_eV": -4.0, "upper_mark_eV": -0.5}}, "shares_within_0.3_eV_of_the_valence_band_top_percent": {"Ag 4d": 53, "Cl 3p": 44, "Y 4d": 1, "the rest": 2}, "shares_within_0.3_eV_of_the_conduction_band_bottom_percent": {"Cl 3p": 7, "Y 4d": 1, "the rest": 92}, "shares_of_the_highest_filled_state_percent": {"Ag 4d": 51, "Cl 3p": 48, "the rest": 1}, "shares_of_the_lowest_empty_state_percent": {"Cl 3p": 4, "the rest": 95}}, "ground_state": {"method": "r²SCAN+rVV10", "program": "our DFT code", "energy_above_hull_meV_per_atom": 28, "magnetic_order": "none"}, "notes_on_the_results": {"notes": ["Part of Y 4d lies far down, among the s bands, which pull its lower mark down to −14.8 eV, and can pull its centre too, which comes out at −4.56 eV, so neither is given as a value.", "The rest of the states lies in shells that aren't named, such as most elements' outer s, or in no orbital, as between the atoms. At the conduction-band bottom it is so large that the named shells are a poor description. Most metals' empty p shells aren't projected on, so their neighbours' counts and shares take in part of that weight."]}, "run_times": {"this_property": ["Our DFT code, r²SCAN+rVV10 single point with density of states (10 atoms, 5×5×5 k-mesh, 10×10×10 k-mesh for the density of states): 16 s on 16 vCPUs (Intel Xeon)."]}}